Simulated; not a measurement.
{"material": "amorphous Y₀.₇Mg₀.₃O₁.₃₅ on GaN", "family": "amorphous insulators on GaN and silicon carbide", "design": {"channel": "GaN", "host": "Y", "guest": "Mg", "share": 0.3, "nitrogen": 0}, "what": "one cell of amorphous Y₀.₇Mg₀.₃O₁.₃₅", "formula": "Mg13Y30O58", "method": "Quenched from the melt with the learned potential PET-MAD, which also gave the vibrations, and relaxed with its cell in r²SCAN (our DFT code). The gap with vibrations is from one snapshot, so its difference from the gap at rest is noisy. A gap is at Γ. It passes over one filled level for every 20 anions, and up to as many empty ones that are spread over fewer than ten atoms. The optical permittivity is from r²SCAN in VASP.", "check_against_measurements": {"summary": "Barriers for holes were compared with 18 photoemission values from three groups, mostly of simple oxides on GaN. A change of insulator within one group's values was 0.63 eV off, against 1.03 eV for predicting no change, but among the metal oxides alone it was hardly better than predicting no change. Barriers for electrons failed the same check (1.6 eV off, no better than no change), and oxynitrides, the interface's own dipole and the other properties are unchecked.", "properties": {"barrier for holes": {"bar": "missed, with an error in a change of 0.63 eV, where 0.5 was allowed and predicting no change gives 1.03", "least_change_taken_as_resolved": "0.65 eV"}}, "failed": {"barrier for electrons": "an error in a change of 1.63 eV, against a bar of 0.50 and 1.60 for predicting no change"}}, "known_limit": "Against 12 measured cases on GaN and SiC, ten of this method's conduction edges were within about 0.8 eV, as often high as low. MgO's was about 3 eV too low, and that of an oxide of Al and Ti 1.5 eV too high. So a change in the barrier for electrons between insulators was no better than predicting none.", "caveats": ["By our own rule, a cell is partly crystallised if its cations' strongest Bragg peak is over half a perfect crystal's. Glassy ones have 0.15 to 0.4 of it, and some lie between.", "The hybrid's gaps of these glasses can miss those of real films by about 2 eV either way. Silica's is 9.9 eV against a measured 8.9 (Afanas'ev and Stesmans, 2000), and MgO's barriers on GaN are 2.3 eV for holes and 0.1 for electrons, against a measured 1.2 and 2.8 (Supardan and colleagues, 2019)."], "quench_ps": 13.8, "partly_crystallised": false, "density_g_cm3": 4.536, "optical_permittivity_zz": 3.557, "gap_ev": {"r2scan": 4.055, "hse06": 5.034, "dielectric_dependent_pbe0": 6.052, "dielectric_dependent_pbe0_with_vibrations": 5.573}, "cations": {"Mg": {"anions_around": 4.385, "median_bond_angstrom": 1.999}, "Y": {"anions_around": 6.133, "median_bond_angstrom": 2.288}}, "largest_force_left_ev_angstrom": 0.027, "structure_from_learned_potential": {"lattice_angstrom": [[11.314, 0.0, 0.0], [0.0, 11.314, 0.0], [0.0, 0.0, 11.314]], "sites_fractional": [["O", 0.5379, 0.0175, 0.9664], ["O", 0.4821, 0.6061, 0.2943], ["O", 0.8083, 0.263, 0.044], ["O", 0.0636, 0.8406, 0.2372], ["Y", 0.6565, 0.6938, 0.2877], ["O", 0.4873, 0.3415, 0.2551], ["O", 0.5594, 0.7767, 0.1302], ["O", 0.3541, 0.5674, 0.7592], ["O", 0.9072, 0.2377, 0.5537], ["Mg", 0.4155, 0.1687, 0.9955], ["Mg", 0.0473, 0.8113, 0.4042], ["O", 0.0248, 0.8086, 0.9886], ["O", 0.2533, 0.6128, 0.2307], ["Mg", 0.6769, 0.133, 0.3501], ["O", 0.173, 0.8564, 0.516], ["O", 0.7068, 0.4977, 0.0738], ["Mg", 0.2354, 0.016, 0.5104], ["O", 0.9436, 0.4808, 0.8596], ["Y", 0.2201, 0.9545, 0.2206], ["O", 0.0884, 0.0424, 0.081], ["Y", 0.2268, 0.1779, 0.7311], ["Y", 0.0623, 0.2172, 0.4347], ["Y", 0.5136, 0.9681, 0.1524], ["Y", 0.4735, 0.907, 0.4618], ["O", 0.6196, 0.5015, 0.8177], ["Mg", 0.9007, 0.6118, 0.2784], ["Y", 0.0225, 0.9317, 0.6528], ["Y", 0.4493, 0.4093, 0.8857], ["O", 0.6391, 0.1068, 0.1804], ["O", 0.2652, 0.8286, 0.7934], ["Y", 0.7742, 0.1368, 0.6451], ["O", 0.268, 0.5487, 0.5125], ["O", 0.7847, 0.732, 0.9032], ["Y", 0.1735, 0.9415, 0.9354], ["Mg", 0.112, 0.4255, 0.9155], ["O", 0.0733, 0.0509, 0.8169], ["Mg", 0.3473, 0.427, 0.6229], ["Y", 0.1407, 0.5035, 0.3685], ["Y", 0.17, 0.2245, 0.1343], ["Y", 0.6278, 0.6552, 0.9924], ["O", 0.21, 0.0903, 0.3566], ["Y", 0.8746, 0.6615, 0.5553], ["O", 0.0139, 0.6466, 0.4076], ["O", 0.7502, 0.0558, 0.4784], ["Y", 0.9705, 0.3734, 0.6832], ["Y", 0.9104, 0.8937, 0.1137], ["Mg", 0.6454, 0.4308, 0.6566], ["Y", 0.3264, 0.6828, 0.9116], ["O", 0.9173, 0.85, 0.5045], ["O", 0.4066, 0.2938, 0.7399], ["O", 0.1434, 0.3445, 0.7624], ["O", 0.5996, 0.0367, 0.7149], ["O", 0.7585, 0.2883, 0.3054], ["O", 0.5677, 0.2733, 0.9754], ["O", 0.8257, 0.741, 0.1905], ["O", 0.8498, 0.2547, 0.7968], ["O", 0.0063, 0.5126, 0.1897], ["O", 0.047, 0.2991, 0.0124], ["O", 0.5151, 0.5054, 0.5759], ["O", 0.2373, 0.352, 0.2753], ["Y", 0.9458, 0.1486, 0.9322], ["Mg", 0.6782, 0.1248, 0.0087], ["O", 0.6356, 0.8432, 0.3963], ["O", 0.3119, 0.0784, 0.8813], ["Y", 0.719, 0.896, 0.8246], ["O", 0.3499, 0.098, 0.1482], ["Y", 0.3696, 0.4626, 0.1732], ["Y", 0.4934, 0.1809, 0.6006], ["Y", 0.773, 0.4017, 0.9097], ["O", 0.6584, 0.2843, 0.5751], ["O", 0.3177, 0.3323, 0.0197], ["Y", 0.1116, 0.6746, 0.1234], ["O", 0.3264, 0.2673, 0.5246], ["O", 0.5245, 0.7764, 0.8468], ["O", 0.1129, 0.0975, 0.589], ["O", 0.4428, 0.5675, 0.0175], ["O", 0.0242, 0.4069, 0.4848], ["O", 0.2775, 0.8122, 0.07], ["O", 0.8118, 0.4875, 0.6321], ["Mg", 0.9355, 0.3445, 0.1505], ["Y", 0.8063, 0.3806, 0.4564], ["O", 0.7779, 0.5727, 0.3923], ["O", 0.8504, 0.9725, 0.7177], ["Y", 0.4385, 0.9556, 0.7985], ["O", 0.8094, 0.0066, 0.9783], ["Y", 0.9663, 0.6704, 0.8641], ["O", 0.151, 0.5949, 0.9495], ["Y", 0.5514, 0.6634, 0.6871], ["Mg", 0.4284, 0.5918, 0.4547], ["Y", 0.6485, 0.3278, 0.1592], ["Mg", 0.3923, 0.7264, 0.199], ["O", 0.0164, 0.2369, 0.2546], ["O", 0.0296, 0.7168, 0.6895], ["O", 0.7126, 0.7633, 0.6365], ["O", 0.3699, 0.0209, 0.6185], ["Mg", 0.754, 0.8941, 0.5163], ["O", 0.3861, 0.8784, 0.293], ["O", 0.5074, 0.0994, 0.4152], ["Y", 0.3707, 0.2165, 0.3405], ["Y", 0.2363, 0.7072, 0.627], ["O", 0.4244, 0.7444, 0.5615]]}, "structure_after_r2scan": {"lattice_angstrom": [[11.311, -0.512, -0.118], [-0.512, 11.225, -0.421], [-0.118, -0.421, 11.319]], "sites_fractional": [["O", 0.5825, 0.0139, 0.9531], ["O", 0.5013, 0.5596, 0.2726], ["O", 0.769, 0.2955, 0.0926], ["O", 0.0765, 0.8049, 0.2345], ["Y", 0.663, 0.7035, 0.2972], ["O", 0.4683, 0.3118, 0.1558], ["O", 0.5559, 0.7644, 0.1467], ["O", 0.3312, 0.5775, 0.726], ["O", 0.893, 0.2446, 0.5526], ["Mg", 0.4256, 0.1984, 0.0017], ["Mg", 0.0396, 0.8029, 0.3996], ["O", 0.0378, 0.7765, 0.9729], ["O", 0.2592, 0.5984, 0.2229], ["Mg", 0.6464, 0.1262, 0.3519], ["O", 0.1693, 0.866, 0.5099], ["O", 0.7107, 0.5289, 0.0781], ["Mg", 0.2457, 0.0262, 0.5089], ["O", 0.9139, 0.5003, 0.8595], ["Y", 0.2346, 0.9318, 0.2373], ["O", 0.0912, 0.0065, 0.1078], ["Y", 0.238, 0.1714, 0.7681], ["Y", 0.0646, 0.2178, 0.4771], ["Y", 0.4993, 0.9436, 0.1155], ["Y", 0.5066, 0.9336, 0.4837], ["O", 0.6375, 0.5228, 0.8182], ["Mg", 0.9023, 0.6186, 0.259], ["Y", 0.0279, 0.9299, 0.656], ["Y", 0.4543, 0.4153, 0.8378], ["O", 0.6416, 0.0527, 0.1968], ["O", 0.2698, 0.8255, 0.8015], ["Y", 0.7455, 0.1475, 0.6502], ["O", 0.2857, 0.5763, 0.4793], ["O", 0.7908, 0.7789, 0.9536], ["Y", 0.1972, 0.936, 0.9518], ["Mg", 0.1441, 0.3745, 0.9416], ["O", 0.0937, 0.0264, 0.8291], ["Mg", 0.2823, 0.4435, 0.5961], ["Y", 0.1463, 0.4982, 0.3496], ["Y", 0.1044, 0.1894, 0.1832], ["Y", 0.6262, 0.6608, 0.9864], ["O", 0.1947, 0.1034, 0.3541], ["Y", 0.8712, 0.6671, 0.5457], ["O", 0.007, 0.6261, 0.4108], ["O", 0.6937, 0.0371, 0.4819], ["Y", 0.9635, 0.3847, 0.7072], ["Y", 0.9198, 0.8749, 0.0958], ["Mg", 0.6709, 0.4602, 0.6543], ["Y", 0.3361, 0.6765, 0.8965], ["O", 0.91, 0.8568, 0.5013], ["O", 0.345, 0.3186, 0.6915], ["O", 0.0876, 0.2836, 0.7977], ["O", 0.6197, 0.9646, 0.687], ["O", 0.6783, 0.2973, 0.3557], ["O", 0.5582, 0.2941, 0.9204], ["O", 0.8304, 0.7635, 0.224], ["O", 0.8344, 0.2591, 0.8054], ["O", 0.0076, 0.5178, 0.1792], ["O", 0.0327, 0.2725, 0.037], ["O", 0.554, 0.5312, 0.5648], ["O", 0.2302, 0.3405, 0.2343], ["Y", 0.9553, 0.1421, 0.8837], ["Mg", 0.71, 0.1218, 0.0605], ["O", 0.6331, 0.7819, 0.4758], ["O", 0.3395, 0.0689, 0.8888], ["Y", 0.7202, 0.9173, 0.85], ["O", 0.3482, 0.0695, 0.1402], ["Y", 0.3474, 0.4542, 0.1159], ["Y", 0.465, 0.2391, 0.5657], ["Y", 0.7377, 0.3897, 0.9229], ["O", 0.6297, 0.2907, 0.652], ["O", 0.306, 0.3155, 0.9519], ["Y", 0.124, 0.6577, 0.0995], ["O", 0.3743, 0.3495, 0.4495], ["O", 0.5278, 0.7752, 0.8514], ["O", 0.1268, 0.1004, 0.6012], ["O", 0.4501, 0.5566, 0.9854], ["O", 0.1093, 0.3972, 0.5444], ["O", 0.2933, 0.8076, 0.0717], ["O", 0.8339, 0.4844, 0.5994], ["Mg", 0.9298, 0.3592, 0.1416], ["Y", 0.838, 0.3783, 0.4252], ["O", 0.7684, 0.5426, 0.3427], ["O", 0.8609, 0.0086, 0.7243], ["Y", 0.4434, 0.9503, 0.777], ["O", 0.8398, 0.0294, 0.9956], ["Y", 0.9124, 0.6848, 0.8363], ["O", 0.2061, 0.5394, 0.9751], ["Y", 0.5626, 0.7023, 0.6593], ["Mg", 0.4428, 0.5159, 0.4298], ["Y", 0.6397, 0.4078, 0.2064], ["Mg", 0.4029, 0.7092, 0.2285], ["O", 0.9827, 0.2925, 0.3055], ["O", 0.0218, 0.7255, 0.679], ["O", 0.7641, 0.7525, 0.6944], ["O", 0.3785, 0.0633, 0.6254], ["Mg", 0.755, 0.8994, 0.5663], ["O", 0.3998, 0.869, 0.314], ["O", 0.4755, 0.1139, 0.4059], ["Y", 0.3733, 0.2192, 0.2914], ["Y", 0.2422, 0.7205, 0.6151], ["O", 0.4196, 0.8115, 0.6081]]}, "run_times": ["r²SCAN and HSE06 on the channel's crystal in our DFT code (4 atoms): 11 s on 16 vCPUs (Intel Xeon).", "melt, quench and vibrations of the glass with PET-MAD, 6 runs (101 atoms): 1,499 to 1,722 s each on 4 vCPUs (AMD EPYC).", "r²SCAN relaxation of the glass in our DFT code, 6 runs (101 atoms): 136 to 743 s each on 16 vCPUs (AMD EPYC, Intel Xeon).", "levels of the glass in our DFT code, once with HSE06 and twice with dielectric-dependent PBE0, 6 runs (101 atoms): 193 to 607 s each on 16 vCPUs (AMD EPYC, Intel Xeon).", "melt and quench of the insulator on the channel with PET-MAD, 10 runs (285 atoms): 674 to 2,874 s each on 16 vCPUs (AMD EPYC, Intel Xeon).", "r²SCAN relaxation of the stack in our DFT code, 10 runs (375 atoms): 309 to 876 s each on 16 vCPUs (AMD EPYC, Intel Xeon)."]}